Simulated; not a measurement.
{"formula": "TlMnGe2Br8", "space_group": "P-1", "property": "orbital make-up of the electronic states", "method": {"name": "r²SCAN+U+rVV10 (U = 1.7 eV on Mn), with Löwdin's projections of the states", "program": "our DFT code", "known_error": "In our tests on eleven compounds of Cr to Ni, VASP's U, which acts on other orbitals than our DFT code's, gave the d states 1 to 9 points more of the valence edge, in one made the lowest empty state another band's, and moved the d states' centre up by up to 0.4 eV and the anion's p down by up to 0.6 in the five where those were compared, while another choice of orbitals often changes a share by 10 to 60% of itself."}, "notes": ["Our DFT code projects the states on free atoms' orbitals, made orthogonal by Löwdin's method, and our own script averages over energy, so counts and shares are approximate.", "A shell's centre is the mean energy of the middle 80% of its filled states, over all its element's atoms, and its marks are the means around their 10% and 90% points. Its count includes its share of the bonds, so a formally empty shell has one too.", "Energies are from the valence-band top, and states are counted down to −12 eV, or −17 for Tl 6s, Tl 6p, Ge 4s, Ge 4p and Br 4p. A shell may have gaps between its marks, so its centre is a mean and needn't be a level. Weight in a distant band can pull a mark far out, and the centre too.", "The U lowers the filled states of the shell that it acts on and raises the empty ones, so these figures depend on its size.", "The shares of the highest filled and the lowest empty state are means over any states that are degenerate with them. Those within 0.3 eV can differ, since a flatter band nearby can outweigh that state.", "The rest of the states lies in shells that aren't named, such as most elements' outer s, or in no orbital, as between the atoms. Most metals' empty p shells aren't projected on, so their neighbours' counts and shares take in part of that weight.", "These states are calculated without spin–orbit coupling, which would split Br 4p and Tl 6p.", "The remaining notes are on the crystal's structure and ground state.", "In our tests on five chlorides and bromides, the gap in r²SCAN with a U was up to 1.5 eV too narrow.", "r²SCAN+U+rVV10 can choose the wrong magnetic order, or give one to a crystal that really has none."], "caution": "The crystal's structure or ground state is in some doubt; see the notes after the results.", "structure": {"cell": {"a": 6.256, "b": 7.317, "c": 8.6, "alpha": 93.88, "beta": 93.68, "gamma": 110.6}, "sites": [["Tl", "1a", 0, 0, 0], ["Mn", "1b", 0, 0, 0.5], ["Ge", "2i", 0.3106, 0.657, 0.6743], ["Br", "2i", 0.0604, 0.7561, 0.3164], ["Br", "2i", 0.2629, 0.3091, 0.3275], ["Br", "2i", 0.3243, 0.6842, 0.9573], ["Br", "2i", 0.3472, 0.0368, 0.676]], "relaxed_in": "r²SCAN+U+rVV10 (U = 1.7 eV on Mn)", "starting_structure": "a calculated one from the Alexandria database"}, "values": {"filled_shells": {"Tl 6s": {"electrons_per_atom": 2.0, "centre_eV": -3.78, "lower_mark_eV": -4.8, "upper_mark_eV": -1.1}, "Tl 6p": {"electrons_per_atom": 0.7, "centre_eV": null, "lower_mark_eV": null, "upper_mark_eV": -1.3}, "Mn 3d": {"electrons_per_atom": 5.2, "centre_eV": -4.25, "lower_mark_eV": -5.0, "upper_mark_eV": -2.1}, "Ge 4s": {"electrons_per_atom": 1.9, "centre_eV": -6.05, "lower_mark_eV": -9.6, "upper_mark_eV": -0.4}, "Ge 4p": {"electrons_per_atom": 1.7, "centre_eV": null, "lower_mark_eV": null, "upper_mark_eV": -1.0}, "Br 4p": {"electrons_per_atom": 5.3, "centre_eV": -2.18, "lower_mark_eV": -4.3, "upper_mark_eV": -0.8}}, "shares_within_0.3_eV_of_the_valence_band_top_percent": {"Br 4p": 71, "Ge 4s": 18, "Ge 4p": 7, "Tl 6s": 1, "Mn 3d": 1, "Tl 6p": 1, "the rest": 1}, "shares_within_0.3_eV_of_the_conduction_band_bottom_percent": {"Br 4p": 70, "Mn 3d": 25, "Ge 4p": 1, "Ge 4s": 1, "the rest": 2}, "shares_of_the_highest_filled_state_percent": {"Br 4p": 73, "Ge 4s": 17, "Ge 4p": 6, "Tl 6s": 2, "Mn 3d": 1, "the rest": 1}, "shares_of_the_lowest_empty_state_percent": {"Br 4p": 67, "Mn 3d": 26, "Ge 4p": 3, "Ge 4s": 2, "the rest": 2}, "other_spins_edge_below_the_valence_band_top_eV": 0.11, "other_spins_edge_above_the_conduction_band_bottom_eV": 2.32, "top_and_bottom_have_opposite_spins": false}, "ground_state": {"method": "r²SCAN+U+rVV10", "program": "our DFT code", "energy_above_hull_meV_per_atom": 124, "magnetic_order": "ferromagnetic", "kind_of_order_is_decided_in_this_method": false}, "notes_on_the_results": {"notes": ["Part of Tl 6p lies far down, among the s bands, which pull its lower mark down to −14.8 eV, and can pull its centre too, which comes out at −4.64 eV, so neither is given as a value.", "Part of Ge 4p lies far down, among the s bands, which pull its lower mark down to −13.6 eV, and can pull its centre too, which comes out at −3.88 eV, so neither is given as a value.", "The remaining notes are on the crystal's structure and ground state.", "The magnetic order is undecided, since the lowest states are too close to rank with confidence.", "The electrons with a U may settle in several states, and this is the lowest that a search found in this cell."]}, "run_times": {"this_property": ["Our DFT code, r²SCAN+U+rVV10 single point with density of states (12 atoms, 100 k-points, 560-point k-mesh for the density of states, spin-polarised): 2.6 min on 16 vCPUs (Intel Xeon)."]}}